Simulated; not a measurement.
{"material": "amorphous SiO₂/largely crystalline HfO₂ with an oxide layer of 75% Ac and 25% Ce", "family": "dipole layers between amorphous silica and largely crystalline hafnia", "design": {"dopant": "Ac", "codopant": "Ce", "share": 25}, "added_cations_1e14_per_cm2": {"Ac": 5.44, "Ce": 1.81}, "method": "Learned potentials made this structure. NEP89 quenched the two films, and PET-MAD relaxed them, and then, with every mass set to 25 u, melted the middle of the stack at 5000 K, held it at 3200 K for 4.5 ps, cooled it to 1400 K in 9 ps and then to 100 K, and relaxed it. r²SCAN at 500 eV (PAW, Γ point, dipole correction) then relaxed it for up to 12 steps, towards 0.12 eV/Å. Atoms tagged 0 stayed where the potentials put them, and those tagged 2 moved as one body. The undoped stacks' and crystalline oxides' values were calculated beforehand in the DFT code, with the same PAW files. A threshold shift is the vacuum step of a blank, which is the same stack with a layer of HfO₂, less this stack's.", "check_against_measurements": "This method missed its check: for six elements, differences between mean shifts were 0.32 V off, where 0.25 was allowed and predicting no change gives 0.44. That supports a large change's direction, and not its size. The other quantities are unchecked. No measured shift was compared for Ac. No measured shift was compared for Ce.", "limits": "There is no silicon channel, gate metal or fixed charge, and the layer was put at the interface by hand. The potentials have no explicit long-range electrostatics. PET-MAD's energies favour large dipoles more than r²SCAN's do, so it probably exaggerates differences between layers. The slab's free faces can set its gap. The melt's height is fixed by an assumed volume for each oxide, which the added thickness mostly repeats.", "note": "This is one small glass. Its step scatters from glass to glass by 0.6 to 1.2 V, depending on the layer, so only the mean of many is a prediction. A state's shares are as the DFT code divides it among the atoms, and another division would give other shares.", "zero_of_the_shifts": "The blank only adds HfO₂ to HfO₂, which should shift nothing, yet its vacuum step lies 0.26 ± 0.05 V from that of the stack with no layer, for an unknown cause. So the zero of these shifts is unsure by about that much, and those from the blank were mostly more negative than the measured ones.", "threshold_shift_of_all_cells_V": {"mean": -0.518, "standard_error": 0.067, "cells": 126, "mean_from_the_stack_with_no_layer": -0.249}, "r2SCAN": {"vacuum_step_hafnia_less_silica_eV": -1.631, "slab_gap_eV": 1.458, "highest_filled_state_shares": {"Si": 0.02, "O": 0.91, "Hf": 0.02, "Ce": 0.0, "Ac": 0.05}, "lowest_empty_state_shares": {"Si": 0.0, "O": 0.04, "Hf": 0.0, "Ce": 0.95, "Ac": 0.0}, "threshold_shift_V": 0.226, "largest_force_left_eV_per_angstrom": 0.038, "dopants": {"Ac": {"effective_coordination_number": 5.55, "oxygen_bond_angstrom": 2.54, "share_of_its_oxygens_on_Si": 0.32, "share_of_its_oxygens_on_Hf": 0.71}, "Ce": {"effective_coordination_number": 5.01, "oxygen_bond_angstrom": 2.236, "share_of_its_oxygens_on_Si": 0.0, "share_of_its_oxygens_on_Hf": 1.0}}, "Si_O_Si_bridges": 44, "oxygens_on_one_Si": 8, "O_O_bonds": 0}, "structure_from_the_learned_potentials": {"cell_angstrom": [10.5, 10.5, 30.0], "elements": "Si O Si O O Si Si O Si O O O O Si O Si O O O O Si O Si O O Si Si Si O O O O Si O O Si O O O Si O O O Si O Si O O O O O O O Si Si O O O O O O O Si Si Si O Si O O Si O O O Hf O O O Hf Hf O Hf O O O O O O O O O O Hf O O O Hf O O O Hf O O O O O Hf O O O Hf O Hf O Hf Hf O Hf O O O O O Hf Hf O Hf Hf O O O Hf O Hf Hf O O Hf O O O Hf O Hf Hf O O O Ce O Ac O O Ce O O Ac O Ac O Ac Ac O O Ac O", "tags": "000011000110111111111010000111101010110101001101010011001110000000001100122111212212122122211111112122112221221221221211122211112212211221222111111111111111111111111", "positions_angstrom": [[4.75, 7.036, 8.741], [2.42, 5.132, 5.995], [0.911, 1.338, 6.26], [9.968, 1.146, 5.491], [8.342, 9.496, 11.553], [7.316, 5.633, 9.417], [4.015, 5.354, 6.373], [6.361, 6.863, 8.951], [9.177, 10.267, 5.924], [10.051, 8.383, 9.617], [5.515, 2.339, 14.697], [8.077, 5.046, 8.094], [4.39, 4.384, 12.296], [4.56, 0.737, 10.62], [6.303, 4.638, 10.226], [0.837, 8.035, 12.554], [2.717, 4.107, 10.445], [0.209, 6.765, 11.703], [4.242, 0.87, 9.049], [2.11, 8.723, 9.666], [1.561, 4.661, 9.496], [4.184, 5.686, 7.982], [3.202, 8.472, 10.856], [8.884, 2.545, 8.206], [4.571, 6.675, 5.585], [6.017, 2.934, 6.348], [1.333, 4.062, 6.589], [8.02, 10.075, 13.075], [2.463, 8.006, 12.238], [9.418, 4.678, 12.568], [4.094, 9.798, 11.237], [9.097, 10.41, 7.564], [3.23, 3.366, 11.804], [2.568, 8.235, 5.604], [3.327, 1.591, 16.463], [8.727, 3.839, 7.232], [0.417, 9.457, 11.799], [6.241, 0.947, 10.294], [7.56, 3.459, 6.143], [9.822, 5.476, 11.238], [10.188, 4.301, 6.595], [7.394, 8.959, 14.07], [1.618, 2.688, 5.754], [0.97, 7.788, 8.957], [1.412, 6.254, 9.156], [9.738, 9.571, 10.684], [4.386, 8.223, 7.681], [3.954, 1.903, 11.543], [6.209, 0.022, 7.6], [9.755, 0.592, 9.991], [0.701, 8.116, 7.422], [10.209, 9.089, 5.404], [0.147, 4.394, 10.297], [6.719, 2.339, 13.621], [6.171, 10.5, 5.97], [0.667, 1.459, 7.86], [8.539, 6.044, 10.419], [6.822, 0.752, 13.117], [4.153, 7.316, 10.221], [5.818, 1.536, 5.508], [7.659, 10.104, 5.394], [1.819, 3.884, 8.11], [4.148, 8.184, 6.058], [5.887, 1.155, 8.709], [1.2, 8.951, 6.118], [4.926, 4.071, 5.955], [9.696, 1.158, 8.45], [5.078, 9.391, 5.468], [2.038, 3.114, 12.829], [5.939, 4.638, 11.835], [1.77, 10.483, 6.13], [5.759, 2.565, 7.918], [4.437, 7.464, 20.628], [4.591, 2.51, 24.182], [0.591, 9.514, 22.594], [5.585, 0.233, 17.486], [0.928, 5.864, 19.268], [4.612, 9.49, 20.697], [7.257, 7.76, 23.079], [2.167, 2.241, 18.839], [4.594, 6.009, 24.181], [3.448, 0.761, 24.604], [1.034, 7.839, 17.12], [5.89, 7.759, 24.551], [9.337, 0.243, 13.698], [0.593, 6.012, 22.593], [5.841, 9.513, 22.595], [4.881, 2.862, 18.481], [0.638, 4.26, 24.548], [8.367, 2.51, 22.79], [8.369, 6.01, 22.788], [1.364, 2.125, 16.912], [7.601, 7.366, 20.968], [7.513, 3.632, 17.611], [3.259, 6.394, 18.232], [6.059, 6.226, 20.352], [6.118, 6.222, 18.408], [1.754, 0.84, 21.033], [8.697, 4.26, 24.601], [2.806, 6.036, 20.211], [5.838, 2.511, 22.595], [3.449, 7.761, 24.603], [10.192, 3.194, 17.832], [1.755, 7.66, 20.942], [0.588, 2.509, 22.591], [9.843, 2.509, 24.178], [3.447, 4.261, 24.606], [4.502, 1.084, 20.432], [5.889, 4.259, 24.551], [9.845, 9.509, 24.182], [6.425, 5.375, 15.595], [9.842, 6.009, 24.178], [0.641, 0.761, 24.55], [7.372, 0.205, 18.583], [2.006, 4.26, 23.078], [3.119, 9.511, 22.791], [3.884, 1.108, 18.369], [5.841, 6.01, 22.594], [7.152, 1.845, 19.82], [2.035, 4.152, 16.526], [2.033, 4.281, 21.01], [8.699, 0.762, 24.606], [4.593, 9.511, 24.18], [7.256, 0.76, 23.08], [8.434, 7.417, 16.356], [8.61, 3.292, 19.393], [8.786, 2.816, 16.234], [4.533, 4.766, 20.447], [3.116, 2.511, 22.793], [3.12, 6.009, 22.791], [0.959, 2.606, 20.473], [5.889, 0.762, 24.553], [2.006, 0.76, 23.076], [2.928, 8.186, 17.501], [3.892, 8.617, 15.913], [8.368, 9.511, 22.797], [2.008, 7.76, 23.077], [8.911, 9.495, 18.631], [8.699, 7.758, 24.605], [0.64, 7.762, 24.549], [7.255, 4.26, 23.077], [8.92, 5.496, 18.771], [5.431, 2.942, 20.421], [7.584, 5.818, 17.167], [0.08, 2.165, 15.351], [9.854, 4.085, 20.766], [8.114, 2.751, 14.331], [0.504, 5.513, 17.197], [9.798, 1.612, 19.86], [8.135, 6.433, 14.002], [3.296, 9.601, 18.99], [6.661, 3.251, 12.316], [9.74, 6.224, 20.644], [0.239, 7.977, 14.029], [8.183, 0.94, 16.791], [5.278, 10.31, 15.189], [6.252, 9.527, 19.797], [0.473, 9.783, 19.764], [9.276, 4.888, 15.903], [10.32, 2.42, 12.983], [4.574, 4.035, 16.347], [7.087, 4.294, 20.778], [6.458, 5.947, 12.544], [9.817, 9.421, 15.99], [0.962, 0.194, 17.399]]}, "structure_after_r2SCAN": {"cell_angstrom": [10.5, 10.5, 30.0], "elements": "Si O Si O O Si Si O Si O O O O Si O Si O O O O Si O Si O O Si Si Si O O O O Si O O Si O O O Si O O O Si O Si O O O O O O O Si Si O O O O O O O Si Si Si O Si O O Si O O O Hf O O O Hf Hf O Hf O O O O O O O O O O Hf O O O Hf O O O Hf O O O O O Hf O O O Hf O Hf O Hf Hf O Hf O O O O O Hf Hf O Hf Hf O O O Hf O Hf Hf O O Hf O O O Hf O Hf Hf O O O Ce O Ac O O Ce O O Ac O Ac O Ac Ac O O Ac O", "tags": "000011000110111111111010000111101010110101001101010011001110000000001100122111212212122122211111112122112221221221221211122211112212211221222111111111111111111111111", "positions_angstrom": [[4.75, 7.036, 8.741], [2.42, 5.132, 5.995], [0.911, 1.338, 6.26], [9.968, 1.146, 5.491], [8.418, 9.484, 11.586], [7.348, 5.652, 9.424], [4.015, 5.354, 6.373], [6.361, 6.863, 8.951], [9.177, 10.267, 5.924], [10.056, 8.388, 9.601], [5.83, 2.378, 14.803], [8.077, 5.046, 8.094], [4.527, 4.412, 12.27], [4.562, 0.762, 10.602], [6.4, 4.629, 10.259], [0.912, 8.0, 12.501], [2.814, 4.183, 10.418], [0.264, 6.752, 11.645], [4.242, 0.879, 9.03], [2.126, 8.726, 9.637], [1.617, 4.679, 9.49], [4.184, 5.686, 7.982], [3.223, 8.486, 10.824], [8.884, 2.545, 8.206], [4.571, 6.675, 5.585], [6.017, 2.934, 6.348], [1.333, 4.062, 6.589], [8.194, 10.085, 13.123], [2.526, 7.968, 12.199], [9.492, 4.665, 12.531], [4.085, 9.826, 11.206], [9.097, 10.41, 7.564], [3.337, 3.446, 11.784], [2.568, 8.235, 5.604], [3.77, 1.407, 16.493], [8.727, 3.839, 7.232], [0.498, 9.429, 11.756], [6.244, 0.949, 10.289], [7.56, 3.459, 6.143], [9.875, 5.456, 11.2], [10.188, 4.301, 6.595], [7.556, 8.984, 14.119], [1.618, 2.688, 5.754], [0.97, 7.788, 8.957], [1.432, 6.26, 9.126], [9.78, 9.565, 10.686], [4.386, 8.223, 7.681], [3.985, 1.95, 11.5], [6.209, 0.022, 7.6], [9.78, 0.591, 9.99], [0.701, 8.116, 7.422], [10.209, 9.089, 5.404], [0.211, 4.369, 10.277], [6.986, 2.378, 13.69], [6.171, 10.5, 5.97], [0.667, 1.459, 7.86], [8.61, 6.059, 10.377], [7.048, 0.804, 13.142], [4.174, 7.325, 10.215], [5.818, 1.536, 5.508], [7.659, 10.104, 5.394], [1.819, 3.884, 8.11], [4.148, 8.184, 6.058], [5.887, 1.155, 8.709], [1.2, 8.951, 6.118], [4.926, 4.071, 5.955], [9.696, 1.158, 8.45], [5.078, 9.391, 5.468], [2.156, 3.225, 12.815], [6.087, 4.66, 11.88], [1.77, 10.483, 6.13], [5.759, 2.565, 7.918], [5.008, 7.268, 20.654], [5.207, 2.321, 24.185], [1.206, 9.324, 22.597], [5.993, 0.052, 17.495], [1.524, 5.577, 19.265], [5.142, 9.306, 20.691], [7.872, 7.571, 23.082], [2.637, 2.098, 18.816], [5.209, 5.819, 24.184], [4.063, 0.571, 24.607], [1.455, 7.656, 17.224], [6.506, 7.569, 24.555], [9.553, 0.204, 13.686], [1.208, 5.823, 22.597], [6.457, 9.323, 22.598], [5.381, 2.676, 18.521], [1.254, 4.07, 24.552], [8.982, 2.321, 22.794], [8.985, 5.821, 22.792], [1.808, 1.974, 16.881], [8.23, 7.173, 20.975], [8.032, 3.537, 17.675], [3.806, 6.235, 18.184], [6.645, 6.047, 20.373], [6.63, 6.03, 18.445], [2.341, 0.673, 21.037], [9.313, 4.071, 24.605], [3.402, 5.837, 20.181], [6.454, 2.322, 22.598], [4.065, 7.572, 24.606], [10.666, 3.036, 17.817], [2.316, 7.432, 20.93], [1.203, 2.32, 22.594], [10.458, 2.32, 24.181], [4.062, 4.072, 24.61], [5.066, 0.903, 20.453], [6.504, 4.07, 24.554], [10.461, 9.32, 24.185], [6.9, 5.318, 15.665], [10.458, 5.82, 24.182], [1.256, 0.572, 24.554], [7.79, 0.038, 18.53], [2.622, 4.071, 23.081], [3.735, 9.322, 22.795], [4.345, 0.955, 18.394], [6.457, 5.82, 22.597], [7.712, 1.666, 19.789], [2.46, 4.002, 16.523], [2.642, 4.091, 21.026], [9.315, 0.573, 24.609], [5.209, 9.321, 24.184], [7.872, 0.571, 23.083], [8.866, 7.336, 16.369], [9.17, 3.127, 19.389], [9.217, 2.698, 16.22], [5.124, 4.589, 20.447], [3.732, 2.322, 22.796], [3.736, 5.82, 22.795], [1.534, 2.44, 20.488], [6.505, 0.573, 24.556], [2.621, 0.57, 23.08], [3.354, 8.049, 17.54], [4.19, 8.5, 15.921], [8.984, 9.321, 22.801], [2.623, 7.571, 23.08], [9.382, 9.404, 18.544], [9.314, 7.568, 24.608], [1.256, 7.572, 24.553], [7.871, 4.071, 23.08], [9.497, 5.407, 18.788], [6.007, 2.742, 20.415], [8.111, 5.72, 17.184], [0.47, 1.992, 15.35], [10.428, 3.924, 20.785], [8.42, 2.752, 14.36], [0.971, 5.379, 17.166], [10.368, 1.474, 19.883], [8.351, 6.481, 13.985], [3.798, 9.438, 19.029], [6.83, 3.296, 12.398], [10.378, 6.039, 20.638], [0.37, 7.91, 13.989], [8.583, 0.865, 16.794], [5.489, 10.314, 15.165], [6.77, 9.307, 19.785], [0.962, 9.673, 19.712], [9.747, 4.784, 15.95], [10.495, 2.391, 12.888], [5.02, 4.065, 16.52], [7.677, 4.11, 20.795], [6.587, 5.991, 12.557], [10.196, 9.378, 15.992], [1.46, 0.035, 17.391]]}, "run_times": ["melt and quench of 2 cells with the learned potential PET-MAD, 64 runs (165 atoms): 2,107 to 7,137 s each on 4 vCPUs (AMD EPYC, Intel Xeon).", "r²SCAN relaxation, 128 runs (165 atoms): 450 to 18,720 s each on 16 vCPUs (AMD EPYC, Intel Xeon).", "HSE06 single point, 4 runs (165 atoms): 809 to 3,202 s each on 16 vCPUs (AMD EPYC, Intel Xeon)."]}